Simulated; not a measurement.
{"formula": "ScNbB4", "space_group": "Immm", "property": "dilute substitutional solute", "of": {"solute": "O", "on_the_site_of": "B"}, "method": {"name": "r²SCAN supercell, relaxed in a fixed cell and corrected for its strain", "program": "dft", "known_error": "In pure non-magnetic metals, plain r²SCAN missed 22 measured heats of solution by 0.13 eV on average and up to 0.5, 32 changes of volume by 0.6 Å³ and up to 3.8, with transition metals' the worst, and 18 bindings with a vacancy by 0.07 eV and up to 0.2, and all three heats at saturation were 0.3 to 0.7 eV too high; no compound was checked."}, "notes": ["One atom of O took the place of one of B in a supercell of 96 atoms that repeats every 10.7 Å, and the atoms were relaxed in the fixed cell."], "values": {"replaces": "B", "heat_of_solution_from_its_element_eV": 0.48, "chemical_potential_of_the_replaced_atom_for_that_heat_from_its_element_eV": -1.15, "heat_of_solution_at_saturation_eV": 5.88, "change_of_volume_Å3_per_solute_atom": 5.5}, "structure": {"cell": {"a": 3.1, "b": 5.367, "c": 6.822}, "sites": [["Sc", "2a", 0, 0, 0], ["Nb", "2c", 0.5, 0.5, 0], ["B", "8l", 0, 0.3347, 0.2512]], "relaxed_in": "r²SCAN", "starting_structure": "a calculated one, made by putting other elements into a structure from the Materials Project or the Crystallography Open Database and relaxing it with the learned potential PET-OMat"}, "ground_state": {"method": "r²SCAN", "program": "dft", "energy_above_hull_meV_per_atom": 16, "magnetic_order": "none"}, "notes_on_the_results": {"notes": ["Its heat of solution on B is 0.48 eV, counted from O₂ molecules. That is for the growth of the host that favours the solute most, with a chemical potential, counted from the element at 0 K, of −1.15 eV for B, in equilibrium with solid Sc₂NbB₆ from Alexandria and solid NbB from the Materials Project. At saturation the heat on B is 5.88 eV, with chemical potentials, counted from the elements at 0 K, of −4.39 eV for O and −0.15 eV for B, in equilibrium with solid Nb₅B₁₂ from our own calculations, solid B₆O from the Materials Project and solid Sc₂O₃ from the Materials Project. That heat depends on how stable solid Nb₅B₁₂ really is, for which only a predicted structure was used. The higher the heat at saturation, the less dissolves there. The other elements' sites weren't calculated, and may be cheaper.", "Relaxing moves the nearest atoms: 3 B by 0.19 to 0.29 Å outwards. The O ends 0.68 Å off the site, and as nearest neighbours has 1 B at 1.39 Å. By the cell's stress and the host's bulk modulus, each atom of O would swell the crystal by 5.5 Å³, or 58% of a mean atom's volume. For the fixed cell's strain, 0.02 eV has been taken off its energy there. This state has no moments, and no run started with one on the solute.", "No site between the atoms was calculated. The cell was relaxed again after the O had been pushed 0.3 Å off its place, so that no symmetry could hold it. That gained no more than 0.02 eV. A lower form may still have been missed. Zero-point motion and the entropy of vibrations are left out.", "The remaining notes are on the crystal's structure and ground state.", "The crystal lies 16 meV per atom above another structure of this formula, one from our own calculations in space group P6/mmm."]}, "run_times": {"this_property": ["Choice of a supercell: 2 s on 16 vCPUs (AMD EPYC).", "r²SCAN single point, 5 runs: from 21 s (6 atoms, 3,072 k-points) to 2.4 min (96 atoms, 192 k-points) on 16 vCPUs, summing to 5.7 min.", "r²SCAN relaxation in a fixed cell, 3 runs (96 atoms, 3×3×3 k-mesh): from 60 s (4 steps) to 2.4 min (11 steps) on 16 vCPUs (Intel Xeon), summing to 4.7 min.", "Together these used 2.8 vCPU-hours.", "Its runs, timed or not, include those on the perfect crystal, but not any shared ones behind its elements' energies and its competing phases."]}}